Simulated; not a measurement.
{"formula": "La2GaN3", "space_group": "C2/c", "property": "point defect", "of": {"defect": "Ga on La's site", "site": ["La", "8f", 0.2395, 0.2068, 0.8491]}, "method": {"name": "HSE06 supercell at one k-point, with the atoms held where r²SCAN left them after a search in PBEsol, and corrected for its size", "program": "VASP 6.6.1, with our DFT code for the band gap and the permittivities, and pydefect 0.10.1 for the correction", "known_error": "This sort of defect wasn't checked systematically, but donors' levels deeper than 0.1 eV were 0.3 eV from measured ones on average, and anion vacancies' 0.5 eV; it binds localised holes less deeply than our study in r²SCAN, by up to 2 eV in the widest gaps."}, "notes": ["VASP then ran HSE06 on six of the defect's structures and on the perfect cell, with the atoms held. Those are the states that were stable in r²SCAN or might become so, and the hybrid hasn't tested any other charge. The valence-band top is the perfect cell's highest level, moved by r²SCAN's step from its k-point to the true top, and the gap of 2.6 eV is HSE06's by our DFT code.", "An electron that might trap itself beside it wasn't sought. Only the nearest neighbours are listed, so longer bonds may be left out.", "The remaining notes are on the crystal's structure and ground state.", "The gap in r²SCAN is typically 20 to 30% too narrow, by our tests."], "caution": "Some of these results are doubtful; see the notes after them.", "values": {"host_band_gap_eV": 2.63, "stable_charges": null, "transition_levels": [{"charges": "+1/0", "above_valence_band_eV": null, "below_conduction_band_eV": null}, {"charges": "0/-2", "above_valence_band_eV": 2.11, "below_conduction_band_eV": 0.52}]}, "structure": {"cell": {"a": 5.714, "b": 10.932, "c": 11.993, "beta": 93.48}, "sites": [["La", "8f", 0.2391, 0.1053, 0.4252], ["La", "8f", 0.2395, 0.2068, 0.8491], ["Ga", "8f", 0.2308, 0.4985, 0.3372], ["N", "4e", 0, 0.5982, 0.25], ["N", "4e", 0, 0.9926, 0.25], ["N", "8f", 0.1741, 0.3229, 0.3703], ["N", "8f", 0.2176, 0.1005, 0.0286]], "relaxed_in": "r²SCAN", "starting_structure": "a calculated one from the Materials Project"}, "ground_state": {"method": "r²SCAN", "program": "our DFT code", "energy_above_hull_meV_per_atom": 0, "magnetic_order": "none"}, "notes_on_the_results": {"notes": ["Charges from +4 to −4 were calculated, in a supercell of 72 atoms whose images lie 10.2 Å apart. There, at one mean-value k-point, away from Γ, VASP relaxed 35 defect structures with PBEsol, and then, with r²SCAN, the best at each charge that the defect held. A relaxation stops, often at its first step in the second functional, once it is predicted to gain under 4 meV more in the first or 8 meV in the second, and that gain is counted. One that runs out of steps may have up to 50 meV left. The size correction (after Kumagai and Oba) uses a static permittivity of 35 to 42 by axis. Of two sites it is on the one that is lowest at a charge of 0, by 0.65 eV in PBEsol. Its other charges were started only there, and on another site its levels may differ.", "The level (0/−2) lies 2.11 eV above the valence-band top and 0.52 eV below the conduction-band bottom. It takes more than one electron at once, but there the charge −1 lies 0.03 eV higher, so near that a negative U isn't shown.", "At a charge of 0, it has 3 N at 1.89 to 1.95 Å, where La had 6 N at 2.46 to 2.80 Å (of which 3 N are now 3.55 to 3.82 Å away), and lies 1.0 Å off the site. At a charge of +1, with one unpaired electron and 65% of the atoms' spin on one N, it has 3 N at 1.88 to 1.94 Å, where La had 6 N at 2.46 to 2.80 Å (of which 3 N are now 3.55 to 3.80 Å away), and lies 1.1 Å off the site. At a charge of −2, it has 3 N at 2.13 to 2.34 Å, where La had 6 N at 2.46 to 2.80 Å (of which 3 N are now 3.24 to 3.48 Å away), and lies 0.5 Å off the site.", "Much of the conduction-band bottom lies on La, whose 4f levels r²SCAN misplaces, so the defect's levels are less sure than usual.", "These further numbers aren't settled. In r²SCAN, states at a charge of +4 and +3 lie up to 1.04 eV below the two that cross at (+1/0). That study leaves them out, since it can't put a further, loosely held hole on the same footing as the trapped first one, and the hybrid hasn't tested those charges. That leaves the list of stable charges and the level (+1/0) unsettled.", "HSE06 often makes so wide a gap too narrow, by a few tenths of an eV or, in the widest, by over 2 eV, so levels may lie further from one edge or both than is given, and one just inside the true gap may be missed.", "With two or more holes, this defect may have a lower structure than the search found, since the atoms around it can then bond or move in more ways than were tried. So the values that this is likeliest to change aren't given, and the others are for the structures that were found."]}, "run_times": {"this_property": ["Our DFT code, r²SCAN single point (24 atoms, 30 k-points): 16 s on 4 vCPUs (AMD EPYC).", "Our DFT code, HSE06 single point with band energies (24 atoms, 30 k-points, bands at 3 k-points): 4.5 min on 16 vCPUs (AMD EPYC).", "Our DFT code, r²SCAN single point with band energies (24 atoms, 75 k-points, bands at 4 k-points): 12 s on 16 vCPUs (AMD EPYC).", "Our DFT code, r²SCAN DFPT Γ-point phonons, permittivity and Born charges with their ground state (24 atoms, 48 k-points, further k-points of its own for the field's response): 1.7 min on 16 vCPUs (AMD EPYC).", "pydefect, finite-size charge corrections, 49 runs: 2 to 5 s each on 4 vCPUs (AMD EPYC), summing to 1.9 min.", "Its runs, timed or not, include those on the perfect crystal, and the semilocal search for the defect's structures."]}}